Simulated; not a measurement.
{"formula": "Sc3Fe7Co2", "space_group": "R-3m", "property": "magnetocrystalline anisotropy and orbital moments", "method": {"name": "r²SCAN with spin–orbit coupling, in the projected form, by second variation, summed by tetrahedra, without the spins' canting", "program": "dft", "known_error": "On 20 ferromagnetic metals in our tests, given their measured structures and orders, it had the measured easy direction for 16 and the anisotropy constant within a factor of two for 10, but another order can reverse its sign. r²SCAN has no unique form for spins that can tilt. On 60 random magnets with small cells, in the DFT code but with smearing, older PAW data and coarser k-meshes, the spin–orbit part in its multicollinear form, which we trust less, differed from the projected form's by a median of 21%, and had the other sign for 6."}, "notes": ["The anisotropy is for 0 K, and includes the dipolar energy. We haven't tested the orbital moments against measurements.", "An element's sites are numbered as they come in the structure.", "The remaining notes are on the crystal's structure and ground state.", "r²SCAN puts the magnetic metals Cr, Fe and Co too low in energy beside many of their compounds, so one that has been made can seem unstable, most of all where that element is among its competing phases.", "r²SCAN can give a metal moments that are too large, or that the real one lacks, and can choose the wrong order."], "structure": {"cell": {"a": 4.967, "c": 23.769}, "sites": [["Sc", "3a", 0, 0, 0], ["Sc", "6c", 0, 0, 0.143], ["Fe", "3b", 0, 0, 0.5], ["Fe", "18h", 0.1662, 0.8338, 0.251], ["Co", "6c", 0, 0, 0.333]], "relaxed_in": "r²SCAN", "starting_structure": "a calculated one from the Alexandria database"}, "values": {"anisotropy_constant_MJ_per_m3": -0.22, "anisotropy_energy_meV_per_magnetic_atom": -0.026, "easy_plane_at_right_angles_to": "c", "direction_is_clear_of_the_k_point_error": true, "field_that_turns_it_out_of_the_plane_T": 0.46, "spin_magnetisation_T": 1.23, "orbital_moments_μB": {"spins along c": {"Sc1": -0.021, "Sc2": -0.005, "Fe1": 0.033, "Fe2": 0.043, "Co": 0.086}, "spins along a": {"Sc1": -0.005, "Sc2": -0.005, "Fe1": 0.043, "Fe2": 0.042, "Co": 0.067}}}, "ground_state": {"method": "r²SCAN", "program": "dft", "energy_above_hull_meV_per_atom": 73, "magnetic_order": "ferrimagnetic"}, "notes_on_the_results": {"notes": ["Spin–orbit coupling is added to the collinear state by second variation. In r²SCAN the spin moments within atomic spheres are Sc1 −0.50, Sc2 −0.66, Fe1 2.42, Fe2 2.67, Co 1.87 μB. The magnetic atoms are taken to be those of Fe1, Fe2 and Co.", "The spins lie in the plane at right angles to c. Along c they cost 0.0263 meV per magnetic atom more, so K = −0.224 MJ/m³, to within about 0.027 from the k-points and how they are summed.", "In meV per magnetic atom, the energy along a less that along c is made of −0.0263 from spin–orbit coupling in second variation with smearing, −0.0064 from removing the smearing and +0.0064 from the dipolar fields between the atoms (without a sample's shape). Half the change in each element's spin–orbit energy is Sc +0.0022, Fe −0.0289, Co +0.0014. That splits what two elements cause together equally between them, and would add up to the first part if second order were exact.", "Orbital moments are means over a site's atoms, projected on orthogonalised (Löwdin) atomic orbitals, in second variation, and positive where parallel to the atom's spin.", "As a magnet it has no easy axis, and so no magnetic hardness.", "The dipolar part is summed over the spin density of the run without spin–orbit coupling. It leaves out each atom's field on itself, taking an atom to be all the points that lie nearest to it. With touching spheres as the atoms, it would be +0.0071 meV per magnetic atom, in place of +0.0064.", "In its projected form, r²SCAN sees the spin density only along the direction that is being tested, so a tilt of the spins away from that direction has no exchange field. Symmetry lets the spins cant when they lie along some of these directions. The projected form leaves out the energy of that canting, which can exceed the whole anisotropy, and reverse its sign.", "The finest k-mesh has 2,048 points. The directions' energies are summed on it by tetrahedra, which have no smearing but converge more slowly with the k-mesh. The density, the spin and orbital moments and the elements' shares have a Gaussian smearing of 0.1 eV. The PAW data and the cutoff, of 561 eV, are the defaults of the DFT code."]}, "run_times": {"this_property": ["r²SCAN single point (12 atoms, 256 k-points, spin-polarised): 29 s on 4 vCPUs (Intel Xeon).", "NumPy and SciPy, dipolar sum over the spin density: 7 s on 4 vCPUs (Intel Xeon).", "r²SCAN single point with force-theorem magnetic anisotropy, continued from the converged state (12 atoms, 256 k-points, 2,048-point k-mesh for the non-self-consistent bands, spin-polarised): 5.4 min on 4 vCPUs (Intel Xeon).", "Together these used 24 vCPU-minutes."]}}